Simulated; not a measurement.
{"formula": "LiCl2", "space_group": "P-1", "property": "band gap", "method": {"name": "HSE06, without phonons or spin–orbit coupling, but for the values that name the coupling", "program": "dft"}, "notes": ["HSE06's band edges were sought on its k-mesh, at points where the ground state's bands lie at or near their edges, and where its own levels pointed to a narrower gap. So a place that symmetry doesn't fix is usually taken from those bands, and is only rough.", "Coordinates of k are in the reciprocal axes of the conventional cell."], "caution": "The crystal's structure or ground state is in some doubt; see the notes after the results.", "values": {"band_gap_eV": 4.16, "gap_type": "indirect", "valence_top_at": "zone-boundary point k = (0.5, 0, −0.5)", "conduction_bottom_at": "zone-boundary point k = (−0.5, 0.5, 0.5)", "least_direct_gap_eV": 4.38, "least_direct_gap_at": "near k = (0.26, 0.16, −0.13)", "band_gap_with_spin_orbit_eV": 4.15}, "structure": {"cell": {"a": 3.802, "b": 3.828, "c": 9.167, "alpha": 97.07, "beta": 101.19, "gamma": 104.68}, "sites": [["Li", "2i", 0.1012, 0.2562, 0.3652], ["Cl", "2i", 0.095, 0.1125, 0.9149], ["Cl", "2i", 0.3031, 0.3586, 0.6465]], "relaxed_in": "r²SCAN+rVV10", "starting_structure": "a calculated one from the Alexandria database"}, "ground_state": {"method": "r²SCAN+rVV10", "program": "dft", "energy_above_hull_meV_per_atom": 37, "band_gap_eV": 3.0, "magnetic_order": "none"}, "notes_on_the_results": {"notes": ["The gap with spin–orbit coupling is HSE06's, less the 0.01 eV that the coupling takes from the gap in r²SCAN on this structure.", "The remaining notes are on the crystal's structure and ground state.", "The crystal's relaxation moved far from the starting structure.", "The crystal's strongest bonds, judged by their lengths, formed layers before its relaxation, and now form a three-dimensional network."], "on_the_method": {"known_error": "In our tests on ten ionic halides to which it gave 4 to 6 eV, HSE06 was 1.1 to 2.6 eV narrower than the measured band gap."}}, "run_times": {"this_property": ["HSE06 single point with band energies (6 atoms, 50 k-points, bands at 13 k-points): 6 s on 16 vCPUs (AMD EPYC).", "r²SCAN single point, 2 runs (6 atoms): 5 s (72 k-points) and 18 s (320 k-points) on 4 vCPUs (Intel Xeon).", "r²SCAN single point with band energies, 3 runs (6 atoms, 72 k-points): from 9 s (bands at 30 k-points) to 22 s (bands at 241 k-points) on 4 vCPUs (Intel Xeon), summing to 44 s.", "r²SCAN+SOC single point with band energies (6 atoms, 72 k-points, with a search for the band edges over many further k-points): 8 s on 16 vCPUs (Intel Xeon).", "Together these used 8.2 vCPU-minutes.", "Of these, the runs added for a study of the band edges with spin–orbit coupling (methods run: r²SCAN, r²SCAN+SOC) used 6.6 vCPU-minutes.", "A calculation may also rest on runs that weren't added for it."]}}